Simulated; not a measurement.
{"formula": "HgZn3Te4", "space_group": "Pmn2_1", "property": "point defect", "of": {"defect": "Zn on Hg's site"}, "method": {"name": "r²SCAN+rVV10 supercell at one k-point, searched from several starting structures in PBEsol, corrected for its size, and set against HSE06's band edges", "program": "VASP 6.6.1, with our DFT code for the band edges and the permittivity, and pydefect 0.10.1 for the correction", "known_error": "This sort of defect wasn't checked systematically, but donors' levels deeper than 0.1 eV were 0.4 eV from measured ones on average, and anion vacancies' 0.6 eV; formation energies were 0.5 eV off for Schottky and Frenkel pairs, nearly all in halides, and a like calculation of neutral oxygen vacancies was 0.8 eV off."}, "notes": ["Charges from +2 to −2 were calculated, in a supercell of 48 atoms whose images lie 10.4 Å apart. There, at one mean-value k-point, away from Γ, VASP relaxed 15 defect structures with PBEsol, and then, with r²SCAN+rVV10, the best at each charge that the defect held. A relaxation stops, often at its first step in the second functional, once it is predicted to gain under 4 meV more in the first or 8 meV in the second, and that gain is counted. One that runs out of steps may have up to 50 meV left. The size correction (after Kumagai and Oba) uses a static permittivity of 11.6 to 12.3 by axis.", "An electron that might trap itself beside it wasn't sought. Only the nearest neighbours are listed, so longer bonds may be left out.", "The remaining notes are on the crystal's structure and ground state.", "Without spin–orbit coupling, a narrow gap in r²SCAN+rVV10 of a compound of Sb, Te, Hg or Tl can be too wide as well as too narrow.", "With spin–orbit coupling a gap in r²SCAN+rVV10 is usually too narrow, so it needn't be nearer the real one than the gap without."], "structure": {"cell": {"a": 8.719, "b": 7.549, "c": 7.193}, "sites": [["Hg", "2a", 0, 0.1658, 0], ["Zn", "2a", 0, 0.8273, 0.4953], ["Zn", "4b", 0.2496, 0.335, 0.4935], ["Te", "2a", 0, 0.1617, 0.3906], ["Te", "2a", 0, 0.8155, 0.8617], ["Te", "4b", 0.2388, 0.6594, 0.3604]], "relaxed_in": "r²SCAN+rVV10", "starting_structure": "a calculated one from the Alexandria database"}, "values": {"host_band_gap_eV": 1.64, "stable_charges": [0], "transition_levels": [], "formation_energy_with_fermi_level_at_valence_band_top_eV": {"0": 0.05}, "formation_energy_with_fermi_level_in_mid_gap_eV": 0.05, "growth_for_these_energies": {"favours_the_defect": "most", "chemical_potentials_from_elements_at_0_K_eV": {"Zn": -0.75, "Hg": 0.0}, "in_equilibrium_with": ["the phases into which the crystal would decompose, in its place", "solid HgTe from the Materials Project", "solid ZnTe from the Materials Project"]}}, "ground_state": {"method": "r²SCAN+rVV10", "program": "our DFT code", "energy_above_hull_meV_per_atom": 9, "magnetic_order": "none"}, "notes_on_the_results": {"notes": ["Aligned by the mean electrostatic potential, HSE06's valence-band top lies 0.24 eV below r²SCAN+rVV10's, and its conduction-band bottom 0.23 eV above r²SCAN+rVV10's, whose gap is 1.18 eV with the supercell's settings. These values leave out spin–orbit coupling, which narrows the ground state's gap by 0.25 eV. Unless it is said below, a deep level stays put while those edges move, so its depth changes by that edge's shift.", "The defect is neutral at every Fermi level, with no level in the gap.", "At a charge of 0, it has 4 Te at 2.67 Å, where Hg had 4 Te at 2.82 Å.", "These energies put the crystal 9 meV per atom above its competing phases of other formulas, which is within the functional's error, so it is taken as level with them, which narrows the chemical potentials' range or fixes them."]}, "run_times": {"this_property": ["Our DFT code, r²SCAN single point, 2 runs (16 atoms): 12 s (24 k-points) and 52 s (96 k-points) on 4 vCPUs.", "Our DFT code, r²SCAN single point with band energies (16 atoms, 24 k-points, bands at 54 k-points): 18 s on 16 vCPUs (AMD EPYC).", "Our DFT code, r²SCAN single point with band energies, 2 runs (16 atoms): 21 s (54 k-points, bands at 4 k-points) and 34 s (24 k-points, bands at 9 k-points) on 4 vCPUs.", "Our DFT code, HSE06 single point with band energies (16 atoms, 36 k-points, bands at 2 k-points): 2.8 min on 32 vCPUs (AMD EPYC).", "Our DFT code, r²SCAN DFPT Γ-point phonons, permittivity and Born charges with their ground state (16 atoms, 48 k-points, 180-point k-mesh for the density and further k-points of its own for the field's response): 13 min on 16 vCPUs (Intel Xeon).", "pydefect, finite-size charge corrections, 12 runs: 2 to 3 s each on 4 vCPUs (AMD EPYC), summing to 30 s.", "Its runs, timed or not, include those on the perfect crystal, and any on an element, but not those behind its hull of competing phases."]}}